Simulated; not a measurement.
{"film": "amorphous silicon oxycarbide with 9% C and no H", "guest": "Ni", "charge": "0", "method": "Plane-wave PAW DFT in our DFT code, at Γ, in fixed periodic cells with one added atom of the guest. Many starts were proposed by a learned potential, and r²SCAN found every structure here, with a cutoff of 330 eV, coarse grids and a held total spin. Energies are single points at those structures, with a free spin and the program's search for lower electronic states, in r²SCAN, r²SCAN+rVV10 and PBEsol at 570 eV, and in HSE06 and DD-PBE0 at 510 eV. (The cutoffs are smooth, and the program's warnings quote their upper ends, 10% higher.) Another method may prefer another site, spin or path than r²SCAN's. DD-PBE0 is PBE0 with 1/ε∞ of exact exchange, here 0.39. A full shell with a wide gap was tested for a magnetic state only in r²SCAN. There is no spin–orbit coupling, and no thermal or zero-point term. A cell's highest filled and lowest empty Kohn–Sham levels are given where they lie at the guest, shifted for its images, which can put them outside the gap.", "cells": "The film is modelled by 5 periodic cells, with no surface, which were chosen from 12 for a low energy and a wide gap. Each was built from chosen groups, with no dangling bond, by Wooten, Winer and Weaire's bond switching on our own rough springs, at a chosen 2.3 g/cm³, so its chemistry is assumed, and a deposited film has more defects. The learned potential PET-MAD-S 1.6 then relaxed each, with or without a brief anneal, and kept whichever of 50 or more local disturbances lowered it, and r²SCAN+rVV10 relaxed it to zero stress. This record uses 3 of them.", "check_against_measurements": "This film and charge haven't been checked. In the method's main check, which it missed, singly charged ions' barriers in SiO₂ and As₂Se₃ were about a quarter too low. Six looser comparisons were from 56% too low to 31% too high, and four disputed or doubtful measurements were missed by factors of 2 to 9.", "known_errors": "Cells' barriers scatter by a median 21% of their mean. A missed chain leaves a barrier too high, and a missed site too low. Searched twice as hard from another seed, 11 barriers under 2.8 eV moved by a mean of 7% (37% at worst). Higher ones are usually too high: 11 moved by a mean of 12% (39% at worst), mostly downwards. The RPA, at r²SCAN's structures, differed from 113 full shells' barriers by a mean of 4%, and VASP's r²SCAN from 14 barriers by 1%. In cells four times as large, 9 barriers at charge +1 moved by a mean of 1.4%, and 3 other saddles weren't found again. Real films have rarer and deeper traps, and other defects, than a few small cells do.", "film_alone": {"atoms_in_a_cell": {"Si": 42, "C": 10, "O": 64}, "density_g_per_cm3": 2.38, "r²SCAN_permittivity_at_Γ_as_a_median_of_three_cells": {"static": 4.67, "optical": 2.57}, "gap_at_Γ_eV": {"r²SCAN": 5.34, "r²SCAN+rVV10": 5.29, "PBEsol": 4.69, "HSE06": 6.15, "DD-PBE0": 8.11}}, "definitions": "A cell's barrier is the highest top on the lowest chain of hops found that takes the guest from its lowest site to a site at least 10 Å away, and counts from the lowest site. The search, in r²SCAN, pulled the guest from the low sites in many directions, ran elastic bands between some of them, converged the saddles that mattered, and relaxed to both sides of each. The other methods were run only at the first site and r²SCAN's one or two highest tops, so they can miss their own highest. It's that atom's own barrier, with no field and no other defect. The charge is the whole cell's, and the barrier has no correction for its images. The film's strain energy is that of its atoms as they stand, with the guest taken away, over the untouched film. Its lasting change compares the last site with the first, each emptied and relaxed. Two of the film's atoms count as bonded up to 0.33 Å over their covalent radii's sum, unless both are Si, Ge, B or P and they share two or more N, O or C neighbours. A bond is listed as broken or made only if their distance also changes by over 0.5 Å, and a metal's contacts with metals, Si or Ge aren't listed.", "this_charge's_mean_energy_over_the_stablest_at_mid-gap_eV": {"r²SCAN": 0.0, "HSE06": 0.31}, "mean_barrier_eV": {"r²SCAN": 2.21, "r²SCAN+rVV10": 2.2, "PBEsol": 2.01, "HSE06": 2.3, "DD-PBE0": 2.4}, "methods_spread_percent_of_r²SCAN's": 18, "methods_agree_on_the_cells'_order": false, "rates": {"about": "log₁₀ of the rate a second of such a move, from each method's mean barrier, with an assumed prefactor of 10¹³ a second, no field, and the film and the charge unchanged. An error of 0.2 eV is 1.5 powers of ten at 400 °C.", "100 °C": {"r²SCAN": -16.8, "r²SCAN+rVV10": -16.7, "PBEsol": -14.1, "HSE06": -18.1, "DD-PBE0": -19.4, "r²SCAN's_slowest_and_fastest_cells": [-23.2, -13.1]}, "400 °C": {"r²SCAN": -3.5, "r²SCAN+rVV10": -3.5, "PBEsol": -2.0, "HSE06": -4.2, "DD-PBE0": -5.0, "r²SCAN's_slowest_and_fastest_cells": [-7.1, -1.5]}}, "by_cell": {"cell 1": {"search": "477 pulls and 22 bands met 126 sites and 46 converged saddles, in 12,573 force calls, of which the last 3,955 gained little or nothing.", "barrier_eV": {"r²SCAN": 2.03, "r²SCAN+rVV10": 2.01, "PBEsol": 1.97, "HSE06": 1.84, "DD-PBE0": 1.66}, "r²SCAN": {"lowest_site": {"film's_bonds_changed": {"broken": {"Si–C": 1}}, "neighbours_Å": "C 1.89, O 2.11, Si 2.14, O 2.24", "guest's_Bader_charge_e": -0.02, "cell's_moment_μB": 0, "highest_filled_level": {"over_the_film's_valence_edge_eV": 1.95, "share_on_the_guest": 0.89}, "lowest_empty_level": {"over_the_film's_valence_edge_eV": 4.47, "share_on_the_guest": 0.43}, "film's_strain_energy_eV": 2.46, "atoms_within_3.6_Å_of_the_guest_xyz": "C -1.01 -1.31 -0.90; O 1.44 0.79 1.32; Si -1.13 1.62 -0.84; O 1.18 -1.71 0.84; Si -0.19 -2.49 0.30; Si 1.29 -0.66 2.10; O -0.06 1.99 -2.02; O 1.92 0.17 -2.26; Si 1.54 1.71 -1.98; O -1.02 2.87 0.25; O 0.01 -0.91 3.07; Si 2.89 1.33 0.63; Si -0.45 -1.92 -2.57; O 2.32 2.17 -0.63; Si -2.87 -1.49 -1.03; O -0.97 -2.86 1.66"}, "highest_top": {"distance_from_the_lowest_site_Å": 4.1, "film's_bonds_changed_since_then": {"made": {"Si–C": 1}}, "neighbours_Å": "O 1.86, O 2.02, Si 2.33, O 2.35", "guest's_Bader_charge_e": 0.2, "cell's_moment_μB": 0, "highest_filled_level": {"over_the_film's_valence_edge_eV": 4.14, "share_on_the_guest": 0.88}, "film's_strain_energy_eV": 0.43, "atoms_within_3.6_Å_of_the_guest_xyz": "O -0.12 1.27 -1.35; O -1.48 -0.51 1.28; Si -1.09 -1.97 0.61; O 0.53 -2.10 0.89; Si -1.01 0.74 -2.66; Si -1.11 -0.03 2.78; O -1.05 -0.86 -2.85; O -1.87 -2.45 -0.72; Si 0.83 2.57 -1.69; Si 2.07 -2.41 0.44; O -2.51 2.02 0.23; O 3.07 -1.10 0.41; O 0.35 -0.47 3.26"}, "hops": [{"top_eV": 1.97, "neighbours_at_the_top_Å": "O 1.87, O 2.32, O 2.44", "next_site_eV": 1.49, "neighbours_there_Å": "O 1.88, O 1.92, Si 2.27", "guest_moves_Å": 3.6, "film's_largest_move_Å": 0.9, "lesser_sites_passed": 2}, {"top_eV": 2.03, "neighbours_at_the_top_Å": "O 1.86, O 2.02, Si 2.33, O 2.35", "next_site_eV": 0.06, "neighbours_there_Å": "C 1.83, O 1.94, Si 2.10", "guest_moves_Å": 4.7, "film's_largest_move_Å": 0.7, "lesser_sites_passed": 4}, {"top_eV": 1.7, "neighbours_at_the_top_Å": "C 1.82, O 1.88, Si 2.02, Si 2.33, O 2.40", "next_site_eV": 1.1, "neighbours_there_Å": "O 1.85, C 1.87, Si 2.03, O 2.14, Si 2.37", "guest_moves_Å": 2.3, "film's_largest_move_Å": 0.5, "lesser_sites_passed": 2}, {"top_eV": 1.73, "neighbours_at_the_top_Å": "C 1.90, Si 2.17, O 2.21, Si 2.25, O 2.25, Si 2.42, O 2.44", "next_site_eV": 0.47, "neighbours_there_Å": "C 1.91, O 1.98, O 2.00, Si 2.01", "guest_moves_Å": 1.0, "film's_largest_move_Å": 0.9}, {"top_eV": 1.18, "neighbours_at_the_top_Å": "C 1.93, Si 2.06, O 2.19, Si 2.42", "next_site_eV": 0.43, "neighbours_there_Å": "C 1.97, Si 2.00, O 2.09, O 2.10, O 2.10", "guest_moves_Å": 1.7, "film's_largest_move_Å": 0.5}, {"top_eV": 1.27, "neighbours_at_the_top_Å": "O 1.90, O 1.96, O 2.08, Si 2.11, Si 2.25, C 2.49", "next_site_eV": 1.13, "neighbours_there_Å": "O 1.87, O 1.90, O 2.11, Si 2.20, Si 2.22", "guest_moves_Å": 1.2, "film's_largest_move_Å": 0.8}], "film's_bonds_changed_at_the_end": {"made": {"Si–C": 1}}, "lasting_change_in_the_film_eV": 0.0}}, "cell 2": {"search": "222 pulls and 10 bands met 95 sites and 17 converged saddles, in 5,886 force calls, of which the last 3,785 gained little or nothing.", "barrier_eV": {"r²SCAN": 1.94, "r²SCAN+rVV10": 1.9, "PBEsol": 1.91, "HSE06": 2.15, "DD-PBE0": 2.29}, "r²SCAN": {"lowest_site": {"film's_bonds_changed": {"broken": {"Si–C": 1}}, "neighbours_Å": "Si 1.99, C 2.02, O 2.06, C 2.13, Si 2.36", "guest's_Bader_charge_e": -0.15, "cell's_moment_μB": 0, "highest_filled_level": {"over_the_film's_valence_edge_eV": 1.81, "share_on_the_guest": 0.88}, "lowest_empty_level": {"over_the_film's_valence_edge_eV": 4.87, "share_on_the_guest": 0.22}, "film's_strain_energy_eV": 1.78, "atoms_within_3.6_Å_of_the_guest_xyz": "Si -1.90 -0.16 0.59; C 0.14 -1.97 -0.44; O 2.00 0.26 -0.44; C -1.14 1.65 0.70; Si 1.86 -1.42 -0.25; O 0.63 2.02 -1.73; Si -0.17 2.74 -0.50; O 0.33 0.02 2.83; Si -0.29 1.47 2.47; Si 2.15 1.49 -1.51; Si -0.44 -2.27 -2.15; O -1.25 -0.99 -2.79; O -2.41 -0.45 2.13; Si -0.49 -3.09 0.91; Si 0.97 -1.48 2.74; C -3.17 -0.67 -0.59; C 2.38 -1.85 1.44; O -0.31 -2.39 2.40"}, "highest_top": {"distance_from_the_lowest_site_Å": 7.2, "film's_bonds_changed_since_then": {"broken": {"Si–C": 2}, "made": {"Si–C": 1}}, "neighbours_Å": "O 1.98, C 2.04, Si 2.08, Si 2.11, C 2.16", "guest's_Bader_charge_e": -0.27, "cell's_moment_μB": 0, "highest_filled_level": {"over_the_film's_valence_edge_eV": 2.76, "share_on_the_guest": 0.67}, "lowest_empty_level": {"over_the_film's_valence_edge_eV": 4.34, "share_on_the_guest": 0.34}, "film's_strain_energy_eV": 3.49, "atoms_within_3.6_Å_of_the_guest_xyz": "O -1.59 0.89 0.78; C 2.00 0.34 -0.19; Si 1.57 -1.16 0.71; Si -0.31 0.46 -2.03; C -0.70 -1.23 -1.63; O 0.99 -1.22 2.21; Si -2.36 1.44 -0.60; O -1.37 1.65 -1.85; Si -2.49 -1.48 -1.34; Si -2.38 0.34 2.13; O 0.78 1.22 -2.89; O -1.65 -1.02 2.63; Si 2.75 -0.13 -1.90; O 2.14 -2.57 0.19; Si 2.77 1.93 0.25; Si 0.42 -2.30 -2.67; Si -0.19 -1.31 3.33"}, "hops": [{"top_eV": 1.87, "neighbours_at_the_top_Å": "Si 1.98, O 1.98, O 2.02, C 2.03, Si 2.15, C 2.40, Si 2.65", "next_site_eV": 0.6, "neighbours_there_Å": "C 1.91, C 1.98, Si 2.03, O 2.25", "guest_moves_Å": 4.5, "film's_largest_move_Å": 0.7, "lesser_sites_passed": 2}, {"top_eV": 1.34, "neighbours_at_the_top_Å": "C 1.87, Si 2.28, O 2.34, C 2.49, Si 2.60", "next_site_eV": 0.46, "neighbours_there_Å": "C 1.93, O 1.99, Si 2.15, Si 2.37", "guest_moves_Å": 3.2, "film's_largest_move_Å": 0.7, "lesser_sites_passed": 2}, {"top_eV": 1.94, "neighbours_at_the_top_Å": "O 1.98, C 2.04, Si 2.08, Si 2.11, C 2.16", "next_site_eV": 0.17, "neighbours_there_Å": "C 1.97, Si 2.15, O 2.16, O 2.18, Si 2.38", "guest_moves_Å": 3.0, "film's_largest_move_Å": 0.9, "lesser_sites_passed": 1}, {"top_eV": 1.59, "top_is": "the highest point of a pull or a band, as no saddle converged", "neighbours_at_the_top_Å": "O 1.86, O 2.09, Si 2.17, O 2.32", "next_site_eV": 1.19, "neighbours_there_Å": "O 1.80, O 1.86", "guest_moves_Å": 1.7, "film's_largest_move_Å": 0.7}], "film's_bonds_changed_at_the_end": {"made": {"Si–C": 1}}, "lasting_change_in_the_film_eV": 0.0}}, "cell 3": {"search": "6 paths that a learned potential proposed, 234 pulls (26 of them drawing together atoms of the film that had lost a bond) and 12 bands met 119 sites and 30 converged saddles, in 7,606 force calls, of which the last 3,807 gained little or nothing.", "barrier_eV": {"r²SCAN": 2.68, "r²SCAN+rVV10": 2.69, "PBEsol": 2.14, "HSE06": 2.89, "DD-PBE0": 3.26}, "r²SCAN": {"lowest_site": {"film's_bonds_changed": {"broken": {"Si–C": 2}}, "neighbours_Å": "O 2.00, O 2.00, C 2.01, C 2.04", "guest's_Bader_charge_e": 0.77, "cell's_moment_μB": 0.0, "guest's_Hirshfeld_moment_μB": 0.01, "highest_filled_level": {"over_the_film's_valence_edge_eV": 1.67, "share_on_the_guest": 0.87}, "lowest_empty_level": {"over_the_film's_valence_edge_eV": 3.51, "share_on_the_guest": 0.55}, "film's_strain_energy_eV": 3.69, "atoms_within_3.6_Å_of_the_guest_xyz": "O -0.50 -1.93 0.20; O 1.78 -0.53 0.76; C -1.94 0.07 -0.50; C 0.35 2.01 0.06; Si -2.15 -1.65 0.06; Si -0.07 1.99 1.86; O 0.77 0.85 2.70; Si -2.62 1.33 0.69; O -1.65 1.56 2.00; Si -1.97 0.53 -2.29; Si 2.33 -2.02 0.29; Si -0.88 2.81 -1.06; Si 2.12 0.00 2.40; O -1.06 1.89 -2.41; O 1.98 -2.37 -1.24; Si 2.01 2.82 -0.06; Si 0.01 -3.47 0.59; O -2.83 -1.56 1.58"}, "highest_top": {"distance_from_the_lowest_site_Å": 8.1, "film's_bonds_changed_since_then": {"made": {"Si–C": 2}}, "neighbours_Å": "O 1.86, O 1.92, Si 2.18, O 2.46, Si 2.53", "guest's_Bader_charge_e": 0.13, "cell's_moment_μB": 0, "highest_filled_level": {"over_the_film's_valence_edge_eV": 1.86, "share_on_the_guest": 0.82}, "lowest_empty_level": {"over_the_film's_valence_edge_eV": 4.61, "share_on_the_guest": 0.3}, "film's_strain_energy_eV": 2.29, "atoms_within_3.6_Å_of_the_guest_xyz": "O 1.25 -0.68 -1.20; O -1.11 1.40 0.70; Si 1.41 1.15 -1.19; O -0.41 -2.38 -0.48; Si -1.25 0.52 2.12; Si 1.83 0.80 1.55; Si 1.20 -2.28 -0.73; O -1.89 -0.92 1.71; O 0.23 2.41 -1.28; O 2.34 1.45 0.09; Si -1.07 2.73 -0.32; C 0.39 0.16 2.92; O 2.06 -2.48 0.66; O -2.96 -1.54 -0.55; Si -1.87 -2.59 -1.15; O 3.03 -0.30 1.77"}, "hops": [{"top_eV": 2.19, "neighbours_at_the_top_Å": "C 2.00, C 2.01, O 2.13, Si 2.77", "next_site_eV": 0.51, "neighbours_there_Å": "C 1.93, C 2.00, Si 2.07, O 2.10, Si 2.46", "guest_moves_Å": 1.0, "film's_largest_move_Å": 2.1, "lesser_sites_passed": 1}, {"top_eV": 2.58, "neighbours_at_the_top_Å": "O 1.89, Si 2.30, Si 2.79, Si 2.87", "next_site_eV": 1.92, "neighbours_there_Å": "O 1.79, O 2.03, Si 2.10", "guest_moves_Å": 4.2, "film's_largest_move_Å": 1.3, "lesser_sites_passed": 2}, {"top_eV": 2.45, "neighbours_at_the_top_Å": "O 1.77, Si 2.10, O 2.18", "next_site_eV": 1.62, "neighbours_there_Å": "O 1.76, O 1.85, Si 2.16, O 2.48", "guest_moves_Å": 1.6, "film's_largest_move_Å": 0.6}, {"top_eV": 2.37, "top_is": "the highest point of a pull or a band, as no saddle converged", "neighbours_at_the_top_Å": "O 1.85, O 1.88, O 2.17, Si 2.27", "next_site_eV": 1.41, "neighbours_there_Å": "C 1.89, O 1.98, Si 2.12, Si 2.34, O 2.41", "guest_moves_Å": 1.7, "film's_largest_move_Å": 1.0}, {"top_eV": 2.68, "neighbours_at_the_top_Å": "O 1.86, O 1.92, Si 2.18, O 2.46, Si 2.53", "next_site_eV": 1.85, "neighbours_there_Å": "O 1.80, O 1.86, Si 2.24", "guest_moves_Å": 4.1, "film's_largest_move_Å": 1.0, "lesser_sites_passed": 3}, {"top_eV": 2.56, "neighbours_at_the_top_Å": "Si 2.09, O 2.10, O 2.17, O 2.48", "next_site_eV": 1.4, "neighbours_there_Å": "O 1.75, Si 2.15", "guest_moves_Å": 2.3, "film's_largest_move_Å": 0.6}], "film's_bonds_changed_at_the_end": {"broken": {"Si–O": 1}, "made": {"Si–C": 2}}, "lasting_change_in_the_film_eV": -2.81}}}, "doubts": ["Some of these results are doubtful; see the notes after them."], "notes_on_the_results": {"doubts": ["At the highest top in cell 1, the state in DD-PBE0 has opposite spins on different atoms, but the structure was found without spin.", "At the highest top in cell 3, the state in DD-PBE0 has opposite spins on different atoms, but the structure was found without spin."]}, "run_times": ["further relaxations at one charge, in r²SCAN at the searches' cutoff, in our DFT code, 3 runs (117 atoms): 99 to 122 s each on one H100.", "a stretch of the search for hops, in r²SCAN at the searches' cutoff, in our DFT code, 4 runs (117 atoms): 468 to 1,689 s each on one H100.", "bands that could complete a lower chain, in r²SCAN at the searches' cutoff, in our DFT code, 3 runs (117 atoms): 26 to 55 s each on one H100.", "single points in r²SCAN, with the search for lower states, in our DFT code, 10 runs (116 to 117 atoms): 151 to 890 s each on 8 vCPUs (AMD EPYC 9755).", "single points in r²SCAN, then r²SCAN+rVV10, then PBEsol, with the search for lower states, in our DFT code, 9 runs (117 atoms): 231 to 1,022 s each on 8 vCPUs (AMD EPYC 9755).", "single points in HSE06, then DD-PBE0, with the search for lower states, in our DFT code, 9 runs (117 atoms): 40 to 85 s each on one H100.", "relaxations of the film with the guest taken out, in r²SCAN at the searches' cutoff, in our DFT code, 3 runs (116 atoms): 140 to 205 s each on 4 vCPUs (AMD EPYC 9755).", "searches for saddles and their ends with a learned potential, and not DFT, 2 runs (117 atoms): 261 to 266 s each on one shared H100.", "saddles from proposed paths, in r²SCAN at the searches' cutoff, in our DFT code (117 atoms): 121 s on one H100."]}